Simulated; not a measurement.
{"property": "capture of carriers at a defect's level", "host": "α-Al₂O₃", "formula": "Al2O3", "space_group": "R-3c", "defect": "Ge on a site of Al next to a vacancy of Al", "symbol": "Ge_Al–v_Al", "level": "(+2/+1)", "method": "Every value is calculated by DFT, and not measured, in our plane-wave PAW DFT code. Each is under its method's name: the screened hybrid HSE06; DD-r²SCAN, which is r²SCAN with a share of 1/ε∞ = 0.322 of unscreened exact exchange; the middle-range hybrid HISS; or plain r²SCAN, whose gap is too narrow. The cell has 190 sites, on r²SCAN's lattice, with one mean-value k-point and smooth cutoffs centred on 510 eV (HSE06 and HISS) and 540 eV (DD-r²SCAN and r²SCAN). Each charge's start came from a search of many sites, shapes and spins in r²SCAN and HSE06, on an earlier build. HSE06 relaxed those starts. To find two states that a downhill path joins, one charge's structure is then given the other charge and relaxed. Each method relaxed both states at those spins, and followed each along the line through the minima, with closed shells kept unpolarised. Lower electronic states were searched for at both minima's structures, and not at the other points. The points take a looser SCF tolerance than the default, which moved a test's energy by under 0.2 meV. Where the carrier leaves its orbital on the defect, the difference of the two curves is extended as a straight line. Levels have Kumagai and Oba's correction (Phys. Rev. B 89, 195205), and count from that method's own band edges. The ions beyond the cell are added, as a second vibration that a point charge displaces, to the relaxation energies, Huang–Rhys factors, light, barriers and cross-sections. Cross-sections follow Alkauskas, Yan and Van de Walle (Phys. Rev. B 90, 075202), on each method's anharmonic curves. All take HSE06's electron–phonon coupling with the bands within 26 meV of the edge, uncorrected for the cell's charge, and a point charge's Sommerfeld factor at HSE06's harmonic mean mass. That analysis is by our own code. There is no spin–orbit coupling, dispersion term, vibrational entropy or narrowing of the gap by vibrations.", "lab_check": {"result": "This kind missed most of the marks that were set before it was compared with measurements. Only its levels passed. The figures are HSE06's, mostly for Si, Ge and GaN, and no gate oxide or silicon nitride was checked.", "levels": "Passed in HSE06 and DD-r²SCAN, and missed in the other two. 55 of 57 were found, and missed by 0.13 eV on average (10% of the gap), and by up to 0.67. DD-r²SCAN's missed by 0.13, HISS's by 0.18 and r²SCAN's by 0.28. Differences within a host missed by 0.14 eV, which is 90% of their mean size, though those over 0.2 eV had the right sign in 93% of pairs. The only three in oxides (Ga₂O₃ and ZnO) were all about 0.4 eV too shallow (34 to 71% of their depth). HSE06's gaps of GaN and AlN are 8% too narrow, and the other hybrids' 5 to 16% too wide. Oxides' gaps may be further off.", "relaxation_energies": "Missed. 20 were too large by 0.17 eV on average (53% of the measured mean), as an offset and not a factor, and the other hybrids' were larger still. In GaN about 0.07 eV of that comes from how the measured ones are defined. Changes within a host were good to 28%, and those over 0.1 eV had the right sign in 96% of pairs. Ten phonon energies were 37% too low, largely as they leave out the ions beyond the cell.", "light": "Missed. All 16 energies were too low, by 0.45 eV on average (17%; DD-r²SCAN's missed by 12% and HISS's by 11%) and by up to 1.3 in ZnO, though changes over 0.2 eV within a host all had the right sign. Ten widths in GaN were within 11% on average, but their order was unreliable.", "cross_sections": "Missed badly. 30 of 44 got a value. The 16 that release under three times their relaxation energy were off by a median factor of 10, and by up to 10⁵. The other 14 were off by a median factor of about 6,000, and by up to 10¹⁰ or more, nearly all too low, as were all 7 at attractive centres.", "barriers": "Missed. The cross-sections' own had a value for only 11, which missed by 0.02 eV on average, or as much as their size. Of the 16 classical barriers on the curves, 8 were under 0.1 eV, and the rest were 0.12 to 2.3 eV. So a high barrier or a small cross-section here doesn't show that the real capture is slow."}, "known_error": "A random sample, of 69 levels of 25 defects, was repeated in HSE06 in a cell about twice as large, at one k-point. In gaps over 2 eV the levels moved by 0.3% of the gap on average, the relaxation energies by 1.5% of their mean and the barriers by 5% of theirs. In narrower gaps those were 1.3%, 7% and 27%, the last mostly in a few cases. Cross-sections typically moved under twofold, but at worst by over 10⁵ (in Ge). By the later, fuller set of those repeats, about one in nine distances between the minima, and one in seven Huang–Rhys factors, moved by 10% or more. Searching 26 crossings in all coordinates changed their barriers by about 20% of their mean, and lowered 5 by over 0.1 eV. In a small cell, VASP's HSE06 repeated 172 sums of the two relaxation energies to 0.3% of their mean in the wider gaps, and to 0.5% in the narrower. In one more it ended in another electronic state, and was 55% higher. A barrier that rests on an extended curve is rough. Searching 61 defects again, with three times the random moves, found a lower state at 7 of their 183 stable charges (4%).", "definitions": "Q is the mass-weighted distance along the straight line from the higher charge's minimum (x = 0) to the lower's (x = 1). A charge's relaxation energy is its energy at the other's structure above its own minimum. Its phonon energy is from the cell's curvature along Q about that minimum, and its Huang–Rhys factor counts the phonons in its relaxation. A barrier on the curves is the least classical energy at which the two states meet, with the carrier at its band's edge. Tunnelling or a crossing off the line can make a real activation energy far lower, and a repulsive centre's field adds to it. Marcus's is (released − λ)²/4λ, for the mean relaxation energy λ, where the two are within twofold. A capture is inverted if it releases more than the final charge's relaxation energy. Light's energies are vertical ones, between the level and that band's edge. They're given where they lie in the gap and both charges keep the carrier on the defect, and don't show that it glows. A width is at half height, for a Gaussian. It takes one vibration along the line for all those in the cell, and so is narrower than they would give wherever soft and stiff ones both take part. A cross-section is for direct capture by many phonons alone, into one final structure, and is the coefficient over √(3kT/m), with the density-of-states mass. It leaves out capture through excited or hydrogen-like states, other vibrations, Auger capture and light, so a real one can be far larger. The carrier is taken to be in its band, though many oxides trap holes by themselves. A host's atom between the sites, with an empty site beside it, has sometimes just swung aside by about 1 Å, with its bonds whole. A small v is a vacancy.", "notes_with_values_in_HSE06_unless_they_name_another_method": ["Some of these results are doubtful; see the notes after them."], "band_gap_eV": {"HSE06": 8.11, "DD-r²SCAN": 10.15, "HISS": 9.45, "r²SCAN": 7.15}, "level_above_valence_band_eV": {"HSE06": 0.23, "DD-r²SCAN": 1.27, "HISS": 0.72, "r²SCAN": -0.33}, "distance_between_the_minima_u½Å": {"HSE06": 1.81, "DD-r²SCAN": 1.96, "HISS": 1.97, "r²SCAN": 1.28}, "longest_move_of_an_atom_Å": {"HSE06": 0.15, "DD-r²SCAN": 0.18, "HISS": 0.18, "r²SCAN": 0.12}, "part_of_each_relaxation_energy_from_ions_beyond_the_cell_eV": 0.39, "states": [{"charge": 2, "net_spin_μB": 2, "structure_in_HSE06": "One Ge lies on a 6-fold site of Al, with 6 O at 1.85 to 2.01 Å. A 6-fold site of Al is empty, 2.57 Å from the Ge.", "relaxation_is_a_rough_one_from_an_extended_curve_in": "HSE06, HISS and r²SCAN", "relaxation_energy_eV": {"HSE06": 1.25, "DD-r²SCAN": 1.54, "HISS": 1.57, "r²SCAN": 0.65}, "phonon_energy_meV": {"HSE06": 48, "DD-r²SCAN": 51, "HISS": 51, "r²SCAN": 33}, "Huang_Rhys_factor": {"HSE06": 22.0, "DD-r²SCAN": 26.0, "HISS": 27.0, "r²SCAN": 11.0}}, {"charge": 1, "net_spin_μB": 1, "structure_in_HSE06": "One Ge lies on a 6-fold site of Al, with 6 O at 1.85 to 1.94 Å. A 6-fold site of Al is empty, 2.46 Å from the Ge.", "relaxation_energy_eV": {"HSE06": 1.37, "DD-r²SCAN": 1.7, "HISS": 1.72, "r²SCAN": 0.78}, "phonon_energy_meV": {"HSE06": 54, "DD-r²SCAN": 56, "HISS": 56, "r²SCAN": 50}, "Huang_Rhys_factor": {"HSE06": 22.0, "DD-r²SCAN": 27.0, "HISS": 27.0, "r²SCAN": 11.0}}], "electron_capture": {"reaction": "Ge_Al–v_Al(+2) + e⁻ → Ge_Al–v_Al(+1)", "centre": "attractive", "energy_released_eV": {"HSE06": 7.89, "DD-r²SCAN": 8.88, "HISS": 8.72, "r²SCAN": 7.48}, "barrier_rests_on_an_extended_curve_in": "HSE06, DD-r²SCAN, HISS and r²SCAN", "barrier_on_the_curves_eV": {"HSE06": "over 2.5", "DD-r²SCAN": "over 2.5", "HISS": "over 2.5", "r²SCAN": "over 2.5"}, "Marcus's_barrier_eV": {"HSE06": "over 2.5", "DD-r²SCAN": "over 2.5", "HISS": "over 2.5", "r²SCAN": "over 2.5"}, "emitted_light_eV": {"HSE06": 6.52, "DD-r²SCAN": 7.18, "HISS": 7.01, "r²SCAN": 6.69}, "its_width_at_0_K_eV": {"HSE06": 0.64, "DD-r²SCAN": 0.76, "HISS": 0.77, "r²SCAN": 0.58}, "doubts_on_the_cross_section": "In HSE06 the capture releases over three times its relaxation energy, where one vibration gives far too little, and other routes usually take over. An attractive centre often captures much faster through its hydrogen-like states.", "direct_multiphonon_cross_section_at_300_K_cm²": {"HSE06": "under 1e-24", "DD-r²SCAN": "under 1e-24", "HISS": "under 1e-24", "r²SCAN": "under 1e-24"}, "in_HSE06": {"coupling_eV_per_u½Å": 0.0057, "coupling_taken_at": "Ge_Al–v_Al(+2)", "Sommerfeld_factor_at_300_K": 20.0}}, "hole_capture": {"reaction": "Ge_Al–v_Al(+1) + h⁺ → Ge_Al–v_Al(+2)", "centre": "repulsive", "energy_released_eV": {"HSE06": 0.23, "DD-r²SCAN": 1.27, "HISS": 0.72, "r²SCAN": -0.33}, "barrier_rests_on_an_extended_curve_in": "HSE06 and r²SCAN", "barrier_on_the_curves_eV": {"DD-r²SCAN": 0.02}, "Marcus's_barrier_eV": {"HSE06": 0.22, "DD-r²SCAN": 0.02, "HISS": 0.13, "r²SCAN": 0.38}, "absorbed_light_that_frees_the_carrier_eV": {"HSE06": 1.59, "DD-r²SCAN": 2.97, "HISS": 2.44, "r²SCAN": 0.46}, "direct_multiphonon_cross_section_at_300_K_cm²": {"HSE06": 1.8e-22, "DD-r²SCAN": 3e-19, "HISS": 7.7e-21, "r²SCAN": "under 1e-24"}, "its_range_among_the_hybrids_in_decades": 3.2, "in_HSE06": {"coupling_eV_per_u½Å": 0.0061, "coupling_taken_at": "Ge_Al–v_Al(+2)", "Sommerfeld_factor_at_300_K": 0.0013, "coefficient_at_300_K_cm³_per_s": 1.4e-15, "cross_section_cm²": {"150 K": 2.5e-24, "450 K": 2.2e-21}, "its_activation_energy_near_300_K_eV": 0.17}}, "agreement_between_methods": {"the_level_lies": {"in the gap's lower half": "HSE06, DD-r²SCAN and HISS", "outside the gap": "r²SCAN"}, "the_lower_barrier_on_the_curves_is": {"the hole's": "HSE06, DD-r²SCAN, HISS and r²SCAN"}, "the_electron's_capture_is": {"inverted": "HSE06, DD-r²SCAN, HISS and r²SCAN"}, "the_hole's_capture_is": {"not inverted": "HSE06, DD-r²SCAN, HISS and r²SCAN"}, "range_of_λ_among_the_hybrids_as_percent_of_its_mean": 22}, "atoms_in_HSE06": {"orbital_that_takes_the_carrier": "By Löwdin's projections at x = 0.5 and one k-point, which can make like atoms differ, it has 54% on O6 (mostly p) and 19% on O10 (mostly p), and 5% on the half of the atoms that is furthest from the defect.", "bonds_and_near_distances_that_change_most_Å_from_+2_to_+1": ["O6–O10 2.41 → 2.65", "O6–Ge1 2.011 → 1.854", "O6–O8 4.237 → 4.103", "Al1–O11 1.921 → 2.038", "O10–Al3 2.053 → 1.949", "O6–O7 3.008 → 2.905", "Al1–O6 1.893 → 1.794", "O2–Ge1 1.852 → 1.936", "O12–Al2 1.853 → 1.930", "O6–O1 2.731 → 2.657"], "shortest_distances_between_a_vacancy's_neighbours_Å": ["O–O 2.61 → 2.66 (2.53 in the perfect crystal)", "O–O 2.68 → 2.66 (2.53 in the perfect crystal)", "O–O 2.73 → 2.66 (2.53 in the perfect crystal)", "O–O 2.81 → 2.82 (2.62 in the perfect crystal)", "O–O 2.83 → 2.82 (2.62 in the perfect crystal)", "O–O 2.88 → 2.82 (2.62 in the perfect crystal)"], "columns": "atom | place at x = 0, in Å from the defect's middle | move to x = 1, in Å | moments at x = 0 and 1, in μB | Bader charges likewise", "nearest_atoms": ["Ge1 | 0.03 0.00 1.29 | -0.07 0.00 -0.11 | 0.01 0.00 | 2.61 2.62", "O1 | 0.71 -1.29 0.15 | 0.04 -0.02 -0.02 | 0.01 0.00 | -1.54 -1.56", "O2 | 1.62 -0.10 2.23 | -0.02 0.00 -0.02 | 0.00 0.00 | -1.58 -1.60", "O3 | 0.68 1.31 0.14 | 0.04 0.03 -0.01 | 0.01 0.00 | -1.54 -1.56", "O4 | -0.77 1.45 2.20 | 0.00 0.02 0.00 | 0.01 0.00 | -1.57 -1.60", "O5 | -0.94 -1.37 2.20 | 0.00 0.00 0.00 | 0.00 0.00 | -1.58 -1.60", "O6 | -1.68 0.03 0.22 | 0.11 -0.05 -0.09 | 0.66 0.01 | -1.04 -1.56", "O7 | -0.87 -1.66 -2.14 | 0.01 -0.03 -0.01 | 0.74 0.73 | -1.04 -1.05", "O8 | 1.84 0.12 -2.15 | 0.01 0.00 0.00 | -0.73 -0.73 | -1.05 -1.05", "O9 | -1.08 1.56 -2.14 | 0.01 0.01 0.00 | 0.74 0.73 | -1.04 -1.05", "Al1 | -2.47 1.41 -0.80 | 0.09 -0.10 0.06 | 0.02 0.01 | 2.59 2.59", "Al2 | -2.50 -1.49 0.92 | 0.04 0.10 -0.01 | 0.01 0.00 | 2.59 2.59", "O10 | -3.12 -0.09 2.15 | -0.05 -0.03 0.09 | 0.20 0.00 | -1.56 -1.72", "Al3 | -2.39 -1.39 3.57 | -0.03 0.02 -0.02 | 0.00 0.00 | 2.59 2.59", "O11 | -3.10 2.64 -2.13 | 0.01 -0.01 0.00 | 0.14 0.14 | -1.62 -1.61", "O12 | -3.13 -2.65 2.22 | -0.01 0.01 -0.01 | 0.00 0.00 | -1.73 -1.72"]}, "curves_in_HSE06": {"columns": "x | Q in u½Å | the cell's energy in eV above its own minimum, of Ge_Al–v_Al(+2) | of Ge_Al–v_Al(+1). Brackets mark a point that the curve leaves out, as one charge's electrons are changing their state there or before it, and a dash one that wasn't obtained.", "points": ["-1.64 | -2.97 | 2.608 | –", "-1.21 | -2.20 | 1.406 | –", "-0.80 | -1.46 | 0.607 | (2.135)", "-0.40 | -0.73 | 0.151 | (1.534)", "0.00 | 0.00 | 0.000 | 0.973", "0.25 | 0.45 | 0.055 | 0.593", "0.50 | 0.91 | 0.208 | 0.274", "0.75 | 1.36 | (0.426) | 0.070", "1.00 | 1.81 | (0.604) | 0.000", "1.36 | 2.46 | (0.790) | 0.147", "1.71 | 3.11 | – | 0.609", "2.08 | 3.76 | – | 1.410", "2.45 | 4.44 | – | 2.612"]}, "host_crystal": {"primitive_cell_Å": ["-4.7596 0.0000 0.0000", "2.3798 -4.1219 0.0000", "-2.3798 1.3740 4.3321"], "supercell_matrix": [[-2, -3, -1], [0, 2, -1], [3, 0, -1]], "nearest_image_Å": 12.7, "means_over_directions_in_r²SCAN": {"optical_permittivity": 3.1, "static_permittivity": 10.1, "mean_longitudinal_optical_phonon_meV": 108}, "masses_of_one_band_and_valley_in_HSE06": {"electron": {"density_of_states": 0.38, "harmonic_mean": 0.38}, "hole": {"density_of_states": 2.1, "harmonic_mean": 0.9}}}, "notes_on_the_results": {"notes_with_values_in_HSE06_unless_they_name_another_method": ["This Ge_Al–v_Al(+2) lies 0.24 eV above the lowest that was found at that charge, and so is metastable. The level between the two charges' lowest states is at 0.47 eV from the valence band's edge.", "The search for starts, in HSE06 or r²SCAN, met a state well under its own lowest Ge_Al–v_Al(+2), at this charge or another, in which the host had rearranged further or another defect had formed. That state wasn't taken as a start.", "Ge_Al–v_Al(+2) has opposed moments, and may be a broken-symmetry stand-in for its true spin state.", "In the search for starts Ge_Al–v_Al(+1) had another spin within 0.1 eV, so its spin is undecided.", "In r²SCAN the search's lowest Ge_Al–v_Al(+1) had a net spin of 3 μB, but that method's values here are at HSE06's spin.", "Ge_Al–v_Al(+1) has opposed moments, and may be a broken-symmetry stand-in for its true spin state.", "In HSE06 the curves leave out one or more points at or between the minima, from where the energy or slope breaks from their trend, so barriers beyond that are less sure.", "In r²SCAN the level lies outside the gap, so one of the two charges would give up its carrier to a band."]}, "run_times": ["HSE06 relaxation and search for lower electronic states in our DFT code, 4 runs (189 atoms): 25 to 51 s each on one H100.", "HSE06 in our DFT code: both charges' relaxations, the points of both curves, and the searches for lower electronic states (189 atoms): 187 s on one H100.", "HSE06 relaxation of the perfect supercell, and band edges in the primitive cell, in our DFT code (190 atoms): 22 s on one H200.", "HSE06 electron–phonon couplings with the band edges in our DFT code (189 atoms): 80 s on one H100.", "DD-r²SCAN in our DFT code: both charges' relaxations, the points of both curves, and the searches for lower electronic states (189 atoms): 278 s on one H100.", "DD-r²SCAN relaxation of the perfect supercell, and band edges in the primitive cell, in our DFT code (190 atoms): 14 s on one H200.", "HISS in our DFT code: both charges' relaxations, the points of both curves, and the searches for lower electronic states (189 atoms): 239 s on one H100.", "HISS relaxation of the perfect supercell, and band edges in the primitive cell, in our DFT code (190 atoms): 28 s on one H200.", "r²SCAN in our DFT code: both charges' relaxations, the points of both curves, and the searches for lower electronic states (189 atoms): 664 s on 32 vCPUs (Intel Xeon 6975P-C).", "r²SCAN relaxation of the perfect supercell, and band edges in the primitive cell, in our DFT code (190 atoms): 12 s on 32 vCPUs (AMD EPYC)."]}